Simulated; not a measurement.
{"formula": "Ba2Pt4SnSb3", "space_group": "P-4m2", "property": "Mössbauer parameters", "of": {"nucleus": "121Sb"}, "method": {"name": "r²SCAN", "program": "dft", "known_error": "In our tests its isomer shifts missed 16 measured ones by 0.5 mm/s on average, and its quadrupole couplings missed 83 measured ones of various elements, three of them Sb's, by 10% in the median."}, "notes": ["The parameters are for atoms at rest. Velocities are for the γ ray of 37.13 keV. The coupling is eQVzz, for the ground level's tabulated quadrupole moment Q of −543 mb (Stone, IAEA, INDC(NDS)-0833, 2021). A site's number counts its element's sites in the structure's order.", "The isomer shift is against InSb, from the density at the nucleus by a straight line that is fitted to the measured shifts of 16 sites. In our tests that line put InSb itself at +0.47 mm/s, and not at zero. How well it ranks similar crystals hasn't been tested.", "Spin–orbit coupling is left out, which can move the gradients at and beside Pt, Sn and Sb. In our tests it moved some heavy elements' by next to nothing, and Bi's in Bi₂Se₃ by over half.", "Where the asymmetry is near 1, the signs and Vzz's axis say little."], "caution": "Some of these results are doubtful; see the notes after them.", "structure": {"cell": {"a": 4.767, "c": 10.666}, "sites": [["Ba", "2g", 0, 0.5, 0.245], ["Pt", "1a", 0, 0, 0], ["Pt", "1b", 0.5, 0.5, 0], ["Pt", "2g", 0, 0.5, 0.6218], ["Sn", "1c", 0.5, 0.5, 0.5], ["Sb", "1d", 0, 0, 0.5], ["Sb", "2g", 0, 0.5, 0.8771]], "relaxed_in": "r²SCAN", "starting_structure": "a calculated one from the Alexandria database"}, "values": {"sites": {"Sb1": {"isomer_shift_mm_per_s": 0.33, "quadrupole_coupling_mm_per_s": 6.73, "Vzz_1e21_V_per_m2": -15.3, "asymmetry": 0, "Vzz_axis": "along c"}, "Sb2": {"isomer_shift_mm_per_s": 1.06, "quadrupole_coupling_mm_per_s": -1.13, "Vzz_1e21_V_per_m2": 2.57, "asymmetry": 0.94, "Vzz_axis": "along c (towards a neighbouring Pt)"}}, "mean_isomer_shift_mm_per_s": 0.82}, "ground_state": {"method": "r²SCAN", "program": "dft", "energy_above_hull_meV_per_atom": 11, "magnetic_order": "none"}, "notes_on_the_results": {"notes": ["At Sb2, a coarser mesh of k-points changes the quadrupole coupling by 0.06 mm/s.", "By Löwdin's projections, Sb1's valence shell holds 1.58 s and 3.31 p electrons, of which the p orbital along the axis of Vzz holds 1.22 electrons, and the two across it 1.05 each on average; Sb2's valence shell holds 1.57 s and 3.40 p electrons, of which the p orbital along the axis of Vzz holds 1.12 electrons, and the two across it 1.14 each on average. These counts move charge from anions to cations, so they compare only between sites with like neighbours, and to about 0.03 electron. In our tests an imbalance of under 0.2 electron followed the gradient poorly. In a few test crystals an s electron was worth about −19 mm/s of shift, and a p electron +1."]}, "run_times": {"this_property": ["r²SCAN single point with electric field gradients, 2 runs (10 atoms): 23 s (768 k-points) and 28 s (1,620 k-points) on 16 vCPUs (AMD EPYC).", "r²SCAN single point (10 atoms, 384 k-points): 50 s on 4 vCPUs (AMD EPYC).", "Together these used 17 vCPU-minutes."]}}